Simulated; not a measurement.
{"formula": "AgNi2S4", "space_group": "Fd-3m", "property": "Bader charges", "method": {"name": "r²SCAN, with Bader's analysis of the density", "program": "our DFT code", "known_error": "In our tests on over 100 crystals, our DFT code's and VASP's mean charges of an element differed by 0.01 e in the median, and by about 0.3 e at most, in perchlorates, where our DFT code's match a calculation with all the electrons."}, "notes": ["A Bader charge is not an oxidation state: in a salt it's usually smaller, and in an alloy it also counts how the atoms share the space.", "Our own script averages the atoms' charges, and gives any maximum of the density on a bond between two like atoms of a non-metal or metalloid to those atoms.", "Electrons between the atoms, as in an electride, count as an atom's unless the density has a maximum there.", "The remaining notes are on the crystal's structure and ground state.", "Without a U, r²SCAN can turn an insulating sulfide or selenide with moments into a metal, as r²SCAN did GaV₄S₈ in our tests, though most such metals had no gap in HSE06 either.", "r²SCAN can give a metal moments that are too large, or that the real one lacks, and can choose the wrong order."], "caution": "The crystal's structure or ground state is in some doubt; see the notes after the results.", "values": {"mean_charges_e": {"Ag": 0.46, "Ni": 0.77, "S": -0.5}, "mean_basin_volumes_Å3": {"Ag": 20.1, "Ni": 9.6, "S": 19.9}}, "structure": {"origin_choice": 2, "cell": {"a": 9.837}, "sites": [["Ag", "8a", 0.125, 0.125, 0.125], ["Ni", "16d", 0.5, 0.5, 0.5], ["S", "32e", 0.2673, 0.2673, 0.2673]], "relaxed_in": "r²SCAN", "starting_structure": "a calculated one from the Alexandria database"}, "ground_state": {"method": "r²SCAN", "program": "our DFT code", "energy_above_hull_meV_per_atom": 58, "magnetic_order": "ferromagnetic"}, "notes_on_the_results": {"notes": ["The remaining notes are on the crystal's structure and ground state.", "The Ni ions lie on a symmetry axis and, by a rough count from the net moment, may have their d level partly filled, and no run started from a Jahn–Teller distortion that alternates from ion to ion. So r²SCAN could have missed a gap that needs such a distortion, or an order of the orbitals or charges."]}, "run_times": {"this_property": ["Our DFT code, r²SCAN single point with Bader charges (14 atoms, 7×7×7 k-mesh, spin-polarised): 53 s on 4 vCPUs (AMD EPYC)."]}}